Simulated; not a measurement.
{"formula": "Cu6Zn5", "space_group": "Immm", "property": "Bader charges", "method": {"name": "r²SCAN, with Bader's analysis of the density", "program": "our DFT code", "known_error": "In our tests on over 100 crystals, our DFT code's and VASP's mean charges of an element differed by 0.01 e in the median, and by about 0.3 e at most, in perchlorates, where our DFT code's match a calculation with all the electrons."}, "notes": ["Sites are numbered by element in the order of the structure's list, and are given only where an element's atoms differ by 0.05 e or more.", "A Bader charge is not an oxidation state: in a salt it's usually smaller, and in an alloy it also counts how the atoms share the space.", "Our own script averages the atoms' charges, and gives any maximum of the density on a bond between two like atoms of a non-metal or metalloid to those atoms.", "Electrons between the atoms, as in an electride, count as an atom's unless the density has a maximum there."], "structure": {"cell": {"a": 4.065, "b": 6.353, "c": 10.888}, "sites": [["Cu", "4g", 0, 0.2972, 0], ["Cu", "8l", 0, 0.2006, 0.3601], ["Zn", "2b", 0, 0.5, 0.5], ["Zn", "4i", 0, 0, 0.1542], ["Zn", "4j", 0.5, 0, 0.3008]], "relaxed_in": "r²SCAN", "starting_structure": "a calculated one from the Alexandria database"}, "values": {"mean_charges_e": {"Cu": -0.12, "Zn": 0.15}, "charges_of_unlike_sites_e": {"Zn1": 0.11, "Zn2": 0.18, "Zn3": 0.13}, "mean_basin_volumes_Å3": {"Cu": 13.0, "Zn": 12.5}}, "ground_state": {"method": "r²SCAN", "program": "our DFT code", "energy_above_hull_meV_per_atom": 85, "magnetic_order": "none"}, "run_times": {"this_property": ["Our DFT code, r²SCAN single point with Bader charges (11 atoms, 648 k-points): 51 s on 4 vCPUs (AMD EPYC)."]}}